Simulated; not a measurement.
{"formula": "Sm3IrO7", "space_group": "Pm", "property": "surface energy and band edges", "of": {"face": "(0 1 0)", "terminations": ["2 O, with SmIr at 0.28 Å, 2 O at 0.60 Å, Sm2O3 at 2.14 Å and 2 O at 3.68 Å beneath it as cut", "Sm2O3, with 2 O at 1.57 Å beneath it as cut"]}, "method": {"name": "r²SCAN on a slab", "program": "our DFT code", "known_error": "We haven't tested such a face's values against measurement."}, "notes": ["The slab was started in the crystal's magnetic order, and no other was tried at the face.", "The moments are sizes, for each element's outermost atoms, however deep those lie. Each is within a sphere whose radius is about 0.4 of its atom's shortest bond, so a change in that bond at the face changes the value by that alone.", "The cut breaks 14.9 Sm–O (2.37 to 2.41 Å) and 2.5 Ir–O (2.00 Å) bonds per nm², for the two new faces together.", "The slab's two sides differ, so its energy and stress are their means, and any pair of numbers is in the order of the terminations.", "The slab's atoms weren't shaken in DFT, so any distortion that orders the orbitals at the face may have been missed. In our tests with a U on six faces whose ions have a choice of orbitals, shaking lowered two surface energies, by 12 and 23%.", "The slab is bare and stoichiometric. A learned potential (PET-OMat) chose its cut and starting positions, from which r²SCAN relaxed it, with its middle held. A reconstruction may have been missed.", "The values leave out spin–orbit coupling.", "The remaining notes are on the crystal's structure and ground state.", "The crystal's structure is within 0.1 Å of space group Amm2.", "Sm is calculated as trivalent, with its 4f electrons held in the core, so their moment and levels are left out. Its PAW file is pslibrary's, regenerated with an added f projector that was set by agreement with VASP.", "Sm's empty 4f level may really lie below the conduction band, and narrow the gap.", "The ground state's values with spin–orbit coupling are our DFT code's without it, plus the changes that VASP finds in r²SCAN, since our DFT code can't add it with our PAW files that hold 4f electrons in the core.", "The magnetic orders were compared without spin–orbit coupling, which is strong on Ir, and can change which is lowest.", "r²SCAN can choose the wrong magnetic order, or give one to a crystal that really has none."], "caution": "The crystal's structure or ground state is in some doubt; see the notes after the results.", "values": {"mean_surface_energy_J_per_m2": 1.34, "ionisation_energy_eV": null, "electron_affinity_eV": null, "mean_tensile_surface_stress_averaged_over_directions_N_per_m": 0.8, "outer_atoms_move_out_from_slab_middle_A": [{"O": {"least": -0.18, "greatest": -0.06}}, {"O": {"least": -0.1, "greatest": 0.02}, "Sm": -0.17}], "moment_within_spheres_of_topmost_atoms_μB": [{"Ir": 0.71}, {"Ir": 0.8}], "their_moment_within_spheres_in_the_crystal_μB": [{"Ir": 0.8}, {"Ir": 0.8}]}, "structure": {"cell": {"a": 6.514, "b": 7.409, "c": 6.598, "beta": 110.17}, "sites": [["Sm", "1a", 0, 0, 0], ["Sm", "1a", 0.4374, 0, 0.5607], ["Sm", "1b", 0.0452, 0.5, 0.1458], ["Sm", "1b", 0.5935, 0.5, 0.6074], ["Sm", "2c", 0.5547, 0.2471, 0.1165], ["Ir", "2c", 0.0136, 0.2517, 0.5728], ["O", "1a", 0.1055, 0, 0.6699], ["O", "1a", 0.3648, 0, 0.1954], ["O", "1a", 0.6261, 0, 0.9198], ["O", "1b", 0.4145, 0.5, 0.239], ["O", "1b", 0.6681, 0.5, 0.9675], ["O", "1b", 0.9176, 0.5, 0.4743], ["O", "2c", 0.0591, 0.291, 0.8787], ["O", "2c", 0.3123, 0.2933, 0.6073], ["O", "2c", 0.7005, 0.2108, 0.5148], ["O", "2c", 0.9462, 0.2124, 0.2545]], "relaxed_in": "r²SCAN", "starting_structure": "a calculated one from the Materials Project", "slab": {"atoms": 132, "thickness_A": 22.2, "surface_cell": {"a": 6.51, "b": 12.54, "gamma": 99.0}}}, "ground_state": {"method": "r²SCAN", "program": "our DFT code", "energy_above_hull_meV_per_atom": 2, "magnetic_order_without_4f_moments": "antiferromagnetic"}, "notes_on_the_results": {"notes": ["Once relaxed, the slab seems to have an electric field inside, which tilts its levels from one face to the other. So its levels are unreliable, and aren't given as values.", "Another cut of this face gives 1.37 J/m², as the mean of its two sides.", "The remaining notes are on the crystal's structure and ground state.", "The crystal's relaxation began in space group Cmcm with 22 atoms in the primitive cell, and didn't keep that symmetry.", "The pattern of the opposed spins is in doubt, since the order that was lowest in rougher runs seems to lack a change of structure by which the ground state gained.", "The ground state's band edges weren't searched for again with spin–orbit coupling, so its gap with that may be too wide.", "Without a U, the gap in r²SCAN of a compound with moments on an open d shell can be several times too narrow.", "By the formula's charges, its Ir has four 5d electrons, and in an octahedron spin–orbit coupling usually leaves such an ion with no moment (J = 0). So the real crystal may well have no moments on Ir, and no order of them. In our tests K₂OsBr₆ and Ba₂YIrO₆ kept their moments even with the coupling, though both are really non-magnetic (Warzanowski et al., doi:10.1103/PhysRevB.108.125120, 2023; and Hammerath et al., arXiv:1707.06027, 2017)."]}, "run_times": {"this_property": ["The learned potential PET-OMat, first guess at the structure, which DFT may not use (44 atoms): 19 s on 4 vCPUs (AMD EPYC).", "The learned potential PET-OMat, screening and relaxations of candidate slabs, 5 runs: from 3.1 min (at most 96 atoms, 1 face) to 8.9 min (at most 200 atoms, 8 faces) on 16 vCPUs, summing to 24 min.", "Our DFT code, r²SCAN single point, 25 runs (spin-polarised): from 56 s (44 atoms, 60 k-points) to 16 min (132 atoms, 36 k-points, cell with vacuum) on 16 vCPUs, summing to 3.3 h.", "Our DFT code, r²SCAN single point, 4 runs (132 atoms, spin-polarised, cell with vacuum): from 13 min (36 k-points) to 44 min (45 k-points) on 32 vCPUs (Intel Xeon), summing to 1.7 h.", "Our DFT code, r²SCAN relaxation in a fixed cell, 7 runs (spin-polarised, cell with vacuum): from 3.5 min (88 atoms, 8 k-points, 8 steps) to 16 min (132 atoms, 18 k-points, 7 steps) on 16 vCPUs (AMD EPYC), summing to 61 min.", "Our DFT code, r²SCAN relaxation in a fixed cell, 2 runs (264 atoms, 4 k-points, spin-polarised, cell with vacuum): 9.5 min (7 steps) and 43 min (10 steps) on 32 vCPUs.", "Our DFT code, r²SCAN single point with band energies, 4 runs (spin-polarised): from 15 s (22 atoms, 36 k-points, bands at 1 k-point) to 26 min (264 atoms, 6 k-points, bands at 14 k-points, cell with vacuum) on 16 vCPUs (AMD EPYC), summing to 38 min.", "Our DFT code, r²SCAN single point with band energies, 2 runs (spin-polarised, cell with vacuum): 37 min (132 atoms, 45 k-points, bands at 17 k-points) and 39 min (264 atoms, 6 k-points, bands at 14 k-points) on 32 vCPUs (Intel Xeon).", "Our DFT code, HSE06 single point with band energies (22 atoms, 36 k-points, bands at 7 k-points, spin-polarised): 19 min on 16 vCPUs (Intel Xeon).", "Our DFT code, HSE06 single point, unfinished, 2 runs (88 atoms, spin-polarised, cell with vacuum): 5.0 h (6 k-points) and 8.3 h (8 k-points) on 32 vCPUs (Intel Xeon).", "Together these used 641 vCPU-hours.", "These runs were for 8 cuts of its faces together."]}}